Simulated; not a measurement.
{"series": "SiBr2N(CH3)2*, on the clean faces of conductors", "what_changes": "the face", "about": "These values are gathered from the members' own records, and the series may have further members that aren't given here. A pair of members is compared in the methods that have both. The methods disagree on it if two put it in opposite orders, each by more than any stated margin, and it's otherwise too close to tell if one is within that margin. Signs are counted likewise. A percentage is null where the mean size is within the margin. Agreement between methods doesn't show that they're right.", "quantities": [{"quantity": "the energy of 2 CH4(g) + NH3(g) + SiH4(g) + 2 HBr(g) → SiBr2N(CH3)2* + 5.5 H2(g), in eV", "methods_and_checks": ["Plane-wave PAW DFT. rev-vdW-DF2 made the structures and vibrations, from starts that learned potentials proposed, and r²SCAN+rVV10, optB88-vdW and RPBE are single points on those structures. optB88-vdW is close kin to rev-vdW-DF2, so their agreement shows little, and RPBE has no dispersion, so it binds large fragments too weakly. A star marks what is adsorbed. Each fragment is alone in its cell on a clean face, where a film that grows is crowded and rough. Energies are electronic, with no zero-point energy unless they say so. Against 9 binding energies of H, O and small molecules on Ru, Rh and Ir, derived from measurements, the mean absolute error was 0.33 eV (29% of the mean size) in rev-vdW-DF2, 0.49 (43%) in r²SCAN+rVV10, 0.33 (29%) in optB88-vdW and 0.29 (25%) in RPBE. In rev-vdW-DF2, all of them were too strong. RPBE's error is mostly that of NH₃ and two alkanes, which it binds too weakly or not at all. In rev-vdW-DF2, 7 differences between them of over 0.2 eV (0.61 on average) were 25% off, and 100% had the right sign. So rev-vdW-DF2 missed our pass mark (0.2 eV and 25%, with differences under 50% off and 85% right in sign). Trends between faces are barely tested. No measured case had a halogen, a precursor or a large ligand, or was on Mo or a compound."], "members": [{"member": "C49-TiSi₂(021)", "note": "In DFT 2 of its 5 starts didn't stay whole, and the lowest of those became SiBrN(CH3)2* + Br*, so this minimum may be a high and short-lived one, whose energy is no guide to how strongly the face binds it.", "rev-vdW-DF2": -1.4, "r²SCAN+rVV10": -1.18, "optB88-vdW": -1.45, "RPBE": 0.65}, {"member": "C54-TiSi₂(111)", "rev-vdW-DF2": -1.61, "r²SCAN+rVV10": -1.41, "optB88-vdW": -1.71, "RPBE": 0.39}, {"member": "C54-TiSi₂(131)", "note": "It is 0.25 eV higher in rev-vdW-DF2 in the lowest pose found with no bond past the usual limit. In DFT 1 of its 4 starts didn't stay whole, and the lowest of those became SiBrN(CH3)2* + Br*, so this minimum may be a high and short-lived one, whose energy is no guide to how strongly the face binds it.", "rev-vdW-DF2": -2.63, "r²SCAN+rVV10": -2.4, "optB88-vdW": -2.74, "RPBE": -0.57}, {"member": "HfSi(210)", "note": "It is 0.45 eV higher in rev-vdW-DF2 in the lowest pose found with no bond past the usual limit. In DFT 2 of its 4 starts didn't stay whole, and the lowest of those became SiN(CH3)2* + 2 Br*, so this minimum may be a high and short-lived one, whose energy is no guide to how strongly the face binds it.", "rev-vdW-DF2": -2.0, "r²SCAN+rVV10": -1.72, "optB88-vdW": -2.18, "RPBE": 0.43}, {"member": "Mo₃Si(110)", "rev-vdW-DF2": -2.06, "r²SCAN+rVV10": -1.9, "optB88-vdW": -2.13, "RPBE": 0.08}, {"member": "NbSi₂(10-12)", "note": "In DFT 1 of its 5 starts didn't stay whole, and the lowest of those became SiBrN(CH3)2* + Br*, so this minimum may be a high and short-lived one, whose energy is no guide to how strongly the face binds it.", "rev-vdW-DF2": -1.87, "r²SCAN+rVV10": -1.76, "optB88-vdW": -1.95, "RPBE": 0.17}, {"member": "ScSi(010)", "note": "In DFT 2 of its 5 starts didn't stay whole, and the lowest of those became SiBrN(CH3)2* + Br*, so this minimum may be a high and short-lived one, whose energy is no guide to how strongly the face binds it.", "rev-vdW-DF2": -2.29, "r²SCAN+rVV10": -2.08, "optB88-vdW": -2.6, "RPBE": -0.29}, {"member": "TaSi₂(10-12)", "rev-vdW-DF2": -1.89, "r²SCAN+rVV10": -1.81, "optB88-vdW": -1.96, "RPBE": 0.16}, {"member": "TiSi(210)", "note": "In DFT 2 of its 4 starts didn't stay whole, and the lowest of those became SiBrN(CH3)2* + Br*, so this minimum may be a high and short-lived one, whose energy is no guide to how strongly the face binds it.", "rev-vdW-DF2": -2.09, "r²SCAN+rVV10": -1.83, "optB88-vdW": -2.21, "RPBE": 0.02}, {"member": "ZrSi₂(021)", "rev-vdW-DF2": -1.52, "r²SCAN+rVV10": -1.45, "optB88-vdW": -1.68, "RPBE": 0.43}, {"member": "hexagonal MoSi₂(10-11)", "rev-vdW-DF2": -1.63, "r²SCAN+rVV10": -1.51, "optB88-vdW": -1.68, "RPBE": 0.61}, {"member": "tetragonal MoSi₂(110)", "note": "In DFT 5 of its 6 starts didn't stay whole, and the lowest of those became SiBrN(CH3)2* + Br*, so this minimum may be a high and short-lived one, whose energy is no guide to how strongly the face binds it.", "rev-vdW-DF2": -2.04, "r²SCAN+rVV10": -1.82, "optB88-vdW": -2.13, "RPBE": 0.14}, {"member": "tetragonal MoSi₂(112)", "rev-vdW-DF2": -1.98, "r²SCAN+rVV10": -1.91, "optB88-vdW": -2.04, "RPBE": 0.21}, {"member": "tetragonal WSi₂(112)", "rev-vdW-DF2": -2.04, "r²SCAN+rVV10": -2.03, "optB88-vdW": -2.1, "RPBE": 0.16}], "agreement": {"margin": 0.05, "all methods but RPBE": {"on_each_member's_sign": {"agree": 14, "disagree": 0}, "on_each_pair's_order": {"agree": 68, "disagree": 7, "too_close_to_tell": 16}}, "all methods": {"on_each_member's_sign": {"agree": 2, "disagree": 11, "too_close_to_tell": 1}, "on_each_pair's_order": {"agree": 59, "disagree": 11, "too_close_to_tell": 21}}, "r²SCAN+rVV10 against rev-vdW-DF2": {"on_each_member's_sign": {"agree": 14, "disagree": 0}, "on_each_pair's_order": {"agree": 71, "disagree": 3, "too_close_to_tell": 17}, "mean_difference": 0.16, "mean_absolute_difference_as_percent_of_the_mean_size": 8.3, "mean_absolute_difference_in_changes_between_members_as_percent_of_their_mean_size": 26.8}, "optB88-vdW against rev-vdW-DF2": {"on_each_member's_sign": {"agree": 14, "disagree": 0}, "on_each_pair's_order": {"agree": 76, "disagree": 0, "too_close_to_tell": 15}, "mean_difference": -0.108, "mean_absolute_difference_as_percent_of_the_mean_size": 5.6, "mean_absolute_difference_in_changes_between_members_as_percent_of_their_mean_size": 19.4}, "RPBE against rev-vdW-DF2": {"on_each_member's_sign": {"agree": 2, "disagree": 11, "too_close_to_tell": 1}, "on_each_pair's_order": {"agree": 66, "disagree": 3, "too_close_to_tell": 22}, "mean_difference": 2.12, "mean_absolute_difference_as_percent_of_the_mean_size": 109.6, "mean_absolute_difference_in_changes_between_members_as_percent_of_their_mean_size": 38.4}}}]}